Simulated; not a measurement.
{"property": "adsorption energy", "adsorbate": "C2H2", "adsorbate_name": "acetylene", "adsorbate_formula": "C2H2", "surface": "TiN(111), with a full layer of NH in the places of the next N", "series": ["Adsorption of the C2 hydrocarbons on TiN(111), with a full layer of NH in the places of the next N, changing the order of the C–C bond"], "definition": "The energy of the slab with one adsorbate, less those of the relaxed clean slab and the free adsorbate, so that a negative one means binding. It has no zero-point, thermal or spin–orbit term.", "method": "Plane-wave PAW DFT, with a dipole correction and Gaussian smearing of 0.2 eV, extrapolated to none. r²SCAN+rVV10 relaxed the slabs at a cutoff of 570 eV with a shifted 2×2 mesh, and their energies are single points with a shifted 3×3 mesh. rev-vdW-DF2, vdW-DF2 and RPBE each relaxed the lowest structure and its references again, with no search of its own (so a looser form may be lower in it) and with the slab scaled to its own lattice, at 510 eV (570 for vdW-DF2). The free adsorbate is in a box, at Γ with 0.01 eV of smearing. The DFT code's cutoffs are the middle of a smooth edge, and its single points have its search for lower electronic states. The slab's runs have no spin.", "slab": "The slab was cut from the bulk crystal, with 7 atomic layers, of which 4 are Ti. The lowest 3 are held at the bulk's places. A held layer of O covers its back. Its cell has 48 Ti, 48 N, 12 H and 12 O, and one adsorbate on one side, which is 1.08 per nm².", "search": "The learned potential PET-MAD with D3 and another learned potential proposed poses from 208 starts and 48 further moves. DFT took a few steps in 10 trials, and went on to relax 2. The search was for the whole molecule, and didn't look for its reactions, whose products may lie much lower. Starts were put in contact, so a barrier may lie between the gas and a structure here.", "known_errors": "This sort of face wasn't checked against measurements. On others r²SCAN+rVV10 mostly bound small adsorbates too strongly, with mean errors of 23% for atoms, radicals and CO on bare metals, 31% for other molecules there and 41% on bare conducting compounds. Against the RPA on its own structures, on Cu, Ru, Mo and TiN, r²SCAN+rVV10 bound molecules more strongly by 0.42 eV on average (44%, in 38 cases), and atoms and radicals by 0.45 eV (12%, in 17). rev-vdW-DF2 did so by 21% and 13%. In 70 random cases, two searches that were at least as thorough as this one differed by over 0.05 eV in five (by up to 1.2 eV, or about 50%), and in a sixth only one of them found a minimum with the molecule whole. So a lower structure is missed in a few per cent or more. In 25 cases, 1.3 to 2 times the area moved the energy by 0.02 eV on average (1%), and 0.19 at most. On ten metallic faces two more held layers moved CO's and O's energies by 0.06 eV on average (2%), and by 0.13 at most.", "notes": ["The full, ordered layer is an idealised ending."], "adsorption_energy_eV": {"r²SCAN+rVV10": -0.56, "rev-vdW-DF2": -0.76, "vdW-DF2": 0.31, "RPBE": -0.04}, "agreement": "The functionals disagree on the sign, which is negative only in r²SCAN+rVV10, rev-vdW-DF2 and RPBE. They span 1.07 eV, or 191% of r²SCAN+rVV10's value.", "in_r²SCAN+rVV10": {"geometry": {"about": "A bond here is a distance within 0.4 Å of the sum of two covalent radii, or 0.3 Å with H.", "binding": "2 of its C are each bonded to 1 N of the surface.", "bonds_to_the_surface": {"adsorbate C (which had bonds to 1 C and 1 H) to surface N (which had bonds to 1 H and 3 Ti)": {"ang": [1.4, 1.4], "bond_index_ICOBI": [1.12, 1.12]}}, "height_of_its_lowest_C_over_the_outermost_N_ang": 1.43, "its_most_changed_bonds_free_and_adsorbed_ang": {"C–C": [[1.198, 1.347]], "C–H": [[1.062, 1.086], [1.063, 1.086]]}, "largest_move_in_the_slab_but_for_H_ang": {"N": 0.32}, "shortest_distance_to_its_periodic_images_ang": 8.34}, "parts_of_the_energy_eV": {"straining_the_slab": 3.19, "straining_the_adsorbate": 2.79, "joining_the_two_in_those_shapes": -6.54}, "rVV10's_term_within_the_whole_eV": -0.24, "bader_charges_e": {"warning": "Some basins in these runs were ill defined or lay off the nuclei, so these charges are less sure than usual.", "net_on_the_adsorbate's_atoms": 0.74, "at_its_closest_bonds_before_and_after": {"adsorbate C (which had bonds to 1 C and 1 H)": [-0.16, 0.36], "surface N (which had bonds to 1 H and 3 Ti)": [-1.45, -1.4]}}, "dipole_of_the_free_adsorbate_debye": 0.0, "work_function_clean_and_covered_eV": [2.49, 2.47], "vibrations": {"about": "Harmonic and unscaled. The slab is fixed but for atoms bonded to the adsorbate (unless 6.5 or more times as heavy as their partner), so some modes are partly the slab's. The zero-point change is with all of it fixed. The adsorbed list has only modes with over 12% of their kinetic energy on the adsorbate. Modes against the surface are rough, and those under 100 cm⁻¹ aren't listed.", "free_per_cm": [3516, 3416, 2059, 767, 765, 632, 631], "adsorbed_per_cm": [3150, 3126, 1629, 1395, 1259, 1107, 1085, 1024, 898, 853, 718, 638, 553, 383, 334, 316, 163], "change_of_zero_point_energy_on_adsorption_eV": 0.2}, "other_relaxed_structures": [{"binding": "No atom of it is within bonding distance of the surface, and it has no ordinary hydrogen bond.", "energy_from_the_same_zero_eV": -0.23}], "structure": {"about": "In Å, from the slab's nearest atom, with z along the outward normal.", "cell_ang": [[10.347, 0.0, 0.0], [-5.174, 8.961, 0.0], [0.0, 0.0, 31.0]], "adsorbate": ["C 0.00 0.74 1.19", "C 0.00 2.09 1.19", "H -0.04 0.20 2.13", "H -0.04 2.62 2.14"], "nearest_atoms_of_the_slab": ["N 0.00 0.00 0.00", "N 0.00 2.83 0.00", "H -0.08 -0.98 0.29", "H -0.06 3.81 0.29", "H -2.39 1.41 0.71", "H 2.56 1.42 0.70", "Ti 0.99 1.42 -1.45", "N -2.53 1.42 -0.30", "N 2.66 1.42 -0.31", "Ti -1.70 -0.06 -1.41", "Ti -1.70 2.90 -1.41", "H -2.53 4.35 0.73", "H -2.54 -1.54 0.73", "H 2.65 -1.57 0.73", "H 2.65 4.40 0.73", "H 0.17 6.00 0.74", "H 0.17 -3.19 0.73", "Ti 1.02 -1.62 -1.44", "Ti 1.02 4.46 -1.44", "N -2.50 -1.56 -0.29", "N -2.50 4.40 -0.29", "N 2.68 -1.57 -0.29", "N 2.68 4.41 -0.28"]}}, "as_the_other_functionals_relaxed_it": {"rev-vdW-DF2": {"lattice_longer_by_percent": 0.1, "binding": "2 of its C are each bonded to 1 N of the surface. Within the slab 2 Ti–H bonds formed.", "bond_from_its_C_to_N_ang": 1.4}, "vdW-DF2": {"lattice_longer_by_percent": 2.5, "bond_from_its_C_to_N_ang": 1.42}, "RPBE": {"lattice_longer_by_percent": 1.2, "bond_from_its_C_to_N_ang": 1.41}}, "orbital_levels_from_the_vacuum_eV": {"about": "An empty level within 1.2 eV of the vacuum is left out.", "r²SCAN+rVV10": {"free_adsorbate": {"highest_filled": -7.4}}}, "runs_below": "They are those on the slab with its adsorbate, and any that ran out of memory. The references' had like inputs, and are left out with their warnings. The first steps were stopped after six on purpose, which the DFT code can call a failure.", "run_times": ["relaxations with a learned potential, and not DFT (124 atoms): 20 s on one shared H100.", "search for poses with the learned potential PET-MAD-S 1.6.0 and D3 (124 atoms): 1,455 s on 16 vCPUs (AMD EPYC).", "r²SCAN+rVV10 first steps from several poses in the DFT code, 3 runs (124 atoms): 337 to 1,065 s each on 8 vCPUs (AMD EPYC, Intel Xeon).", "r²SCAN+rVV10 relaxation (124 atoms): 59 s on 8 vCPUs (AMD EPYC).", "r²SCAN+rVV10 forces at displaced structures, for vibrations, in the DFT code (124 atoms): 7,935 s on 8 vCPUs (Intel Xeon).", "run in the DFT code that needed more memory, 2 runs: 398 to 1,208 s each on 8 vCPUs (AMD EPYC, Intel Xeon).", "r²SCAN+rVV10 single point (124 atoms): 321 s on 16 vCPUs (AMD EPYC).", "r²SCAN+rVV10 single point (124 atoms): 1,232 s on 8 vCPUs (Intel Xeon).", "rev-vdW-DF2 relaxation (124 atoms): 315 s on 8 vCPUs (Intel Xeon).", "rev-vdW-DF2 single point (124 atoms): 88 s on 8 vCPUs (AMD EPYC).", "vdW-DF2 relaxation (124 atoms): 718 s on 8 vCPUs (Intel Xeon).", "vdW-DF2 single point (124 atoms): 287 s on 8 vCPUs (Intel Xeon).", "RPBE relaxation (124 atoms): 132 s on 8 vCPUs (AMD EPYC).", "RPBE single point (124 atoms): 396 s on 8 vCPUs (Intel Xeon)."]}